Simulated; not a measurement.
{"formula": "LiPbP", "space_group": "R-3m", "property": "electric field gradients and quadrupole couplings", "method": {"name": "r²SCAN+rVV10", "program": "dft", "known_error": "In our tests on 74 crystals, 83 quadrupole couplings of various elements lay typically 10% from the measured ones, and within 25% four times in five, though small ones can be far off."}, "notes": ["The gradients are for atoms at rest. Vzz is the tensor's principal value of largest size. A coupling is the size of eQVzz/h, for the isotope's tabulated quadrupole moment Q (Stone, IAEA, INDC(NDS)-0833, 2021).", "Spin–orbit coupling is left out, which can move the gradients at and beside Pb. In our tests it moved some heavy elements' by next to nothing, and Bi's in Bi₂Se₃ by over half.", "We haven't compared a gradient at Pb with measurement, so the known error doesn't cover it.", "The remaining notes are on the crystal's structure and ground state.", "Without spin–orbit coupling, the gap in r²SCAN+rVV10 of a compound of Pb, Bi or Po can be far wider than the real one, as it is in PbTe and Bi₂Te₃."], "values": {"sites": {"Li": {"Vzz_1e21_V_per_m2": -0.03, "asymmetry": 0.0, "Vzz_axis": "along c (towards a neighbouring P)", "isotope": "7Li", "quadrupole_coupling_size_MHz": 0.029, "highest_NQR_line_MHz": 0.014}, "Pb": {"Vzz_1e21_V_per_m2": -13.8, "asymmetry": 0.0}, "P": {"Vzz_1e21_V_per_m2": -2.23, "asymmetry": 0.0}}}, "structure": {"cell": {"a": 4.13, "c": 27.668}, "sites": [["Li", "6c", 0, 0, 0.1962], ["Pb", "6c", 0, 0, 0.3847], ["P", "6c", 0, 0, 0.1034]], "relaxed_in": "r²SCAN+rVV10", "starting_structure": "a guess, made by putting other elements into another crystal's structure, and relaxing or resizing it with learned potentials"}, "ground_state": {"method": "r²SCAN+rVV10", "program": "dft", "energy_above_hull_meV_per_atom": 0, "magnetic_order": "none"}, "run_times": {"this_property": ["r²SCAN+rVV10 single point with electric field gradients (6 atoms, 338 k-points): 11 s on 4 vCPUs (Intel Xeon)."]}}